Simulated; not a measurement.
{"formula": "Fr2NaPuI6", "space_group": "Fm-3m", "property": "magnetic ground state among collinear orders", "method": {"name": "r²SCAN+U (U = 1 eV on Pu)", "program": "dft", "known_error": "Our tests don't give its error for the magnetic order of a compound of Np or Pu, and it can choose the wrong order, or give one to a crystal that really has none."}, "notes": ["The moments are spins alone, and a site's is that within a sphere whose radius is about 0.4 of its atom's shortest bond.", "The values with spin–orbit coupling rest on a further run, with no atom moved and the spins started along c. All the others leave it out. A small change in an actinide's spin doesn't show that the coupling matters little.", "Nearly all the compounds of Fr from which the hull is built are copies of like elements' compounds, so a missing competing phase is likelier than usual.", "The moments on plutonium are the spins alone, without the orbital moment, which opposes the spin and is usually as large or larger. The real moments on plutonium, and their order, may be quite different, or they may vanish. With five 5f electrons plutonium's real moment is about 1 μB at most, and with six it is zero, so a larger spin here doesn't mean a larger real moment.", "With spin–orbit coupling a gap in r²SCAN+U is usually too narrow, so it needn't be nearer the real one than the gap without."], "caution": "Some of these results are doubtful; see the notes after them.", "values": {"magnetic_order": "ferromagnetic", "kind_of_order_is_decided_in_this_method": false, "net_moment_μB_per_formula_unit": 5.0, "magnetisation_T": 0.12, "site_moments_μB": {"Pu": 4.91}, "with_spin_orbit": {"sizes_of_spin_moments_μB": {"Pu": 4.74}, "net_spin_moment_μB_per_formula_unit": 4.86}, "without_it_on_the_same_k_points": {"sizes_of_spin_moments_μB": {"Pu": 4.91}, "net_spin_moment_μB_per_formula_unit": 5.0}, "list_of_orders": [{"order": "parallel spins", "energy_meV_per_magnetic_atom": 0}, {"order": "spins opposed in 2/3 of the Pu–Pu pairs at 8.79 Å", "energy_meV_per_magnetic_atom": 0.0}, {"order": "spins opposed in half of the Pu–Pu pairs at 8.79 Å", "energy_meV_per_magnetic_atom": 0.1}]}, "structure": {"cell": {"a": 12.43}, "sites": [["Fr", "8c", 0.25, 0.25, 0.25], ["Na", "4a", 0, 0, 0], ["Pu", "4b", 0.5, 0.5, 0.5], ["I", "24e", 0.2516, 0, 0]], "relaxed_in": "r²SCAN+U (U = 1 eV on Pu)", "starting_structure": "a guess, made by putting other elements into another crystal's structure, with its cell estimated from like compounds, by learned potentials and a fit to DFT's volumes"}, "ground_state": {"method": "r²SCAN+U", "program": "dft", "energy_above_hull_meV_per_atom": 0}, "notes_on_the_results": {"notes": ["By their coarse meshes of k-points, the list's energies can be several meV off.", "The magnetic order is undecided, since the lowest states are too close to rank with confidence. One of them has opposed spins and no net moment, and the values are for another. The spins lie 8.8 Å or more apart and hardly couple, so they would be paramagnetic at all but the lowest temperatures.", "This is the lowest state found from three collinear starts. The list's distances and energies, per Pu, are from rougher runs with fewer k-points, on the structure relaxed from parallel spins. With the full k-points, and relaxed only where that promised a gain, the best other state lies within 0.1 meV per Pu of it. The gap depends on the order: in r²SCAN+U and on the same k-points, another state, with opposed spins and no net moment, has a gap that is 0.11 eV wider.", "The electrons with a U may settle in several states, and this is the lowest that a search found in this cell. The orbitals with a U have less symmetry than the starting structure, and the atoms were free to follow. A run that starts from free atoms' orbitals, with high parallel spins, ends instead in a metal. Before DFT's relaxation, which may have begun from a structure that a learned potential had relaxed, that lies 80 meV per atom above the lowest state that a search of the orbitals finds."]}}